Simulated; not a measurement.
{"formula": "Cu3Co3Te2O12", "space_group": "I2_13", "property": "refractive index and optical absorption", "method": {"name": "r²SCAN+U by independent particles, moved to HSE06's gap, without excitons, local fields, phonons or spin–orbit coupling", "program": "dft", "known_error": "We have no test on magnets, and in our tests on 54 other crystals with direct gaps over 1.2 eV, it missed the refractive index measured below the gap by 3% on average."}, "notes": ["The onsets share the error of HSE06's gap. In our tests on 44 magnetic insulators of 3d metals, HSE06 missed the measured gap, mostly an edge of absorption, by 0.7 eV on average, and was usually too wide.", "The remaining notes are on the crystal's structure and ground state.", "r²SCAN binds monovalent Cu in oxides too weakly against divalent Cu and the metal, by about 0.1 eV for each Cu atom in our test against measurement. So it makes Cu₂O unstable against CuO and Cu, though the real one is stable.", "r²SCAN+U can choose the wrong magnetic order, or give one to a crystal that really has none."], "caution": "Some of these results are doubtful; see the notes after them.", "structure": {"cell": {"a": 9.592}, "sites": [["Cu", "12b", 0.4702, 0, 0.25], ["Co", "12b", 0.965, 0, 0.25], ["Te", "8a", 0.2543, 0.2543, 0.2543], ["O", "24c", 0.1069, 0.3759, 0.8264], ["O", "24c", 0.1134, 0.1295, 0.3329]], "relaxed_in": "r²SCAN+U (U = 2.3 eV on Co)", "starting_structure": "a calculated one from the Materials Project"}, "values": {"refractive_index_at_long_wavelengths": 2.09, "electronic_permittivity": 4.38, "refractive_index_at_589_nm": 2.19, "abbe_number": 10, "onset_of_direct_absorption_at_1_per_μm_eV": 2.86, "onset_above_band_gap_eV": 0.25, "onset_of_direct_absorption_at_10_per_μm_eV": 2.87, "direct_absorption_at_589_nm_per_μm": 0, "efficiency_of_an_ideal_solar_cell_0.5_μm_thick_by_direct_absorption_percent": 5.6}, "ground_state": {"method": "r²SCAN+U", "program": "dft", "energy_above_hull_meV_per_atom": 18, "magnetic_order": "ferrimagnetic", "kind_of_order_is_decided_in_this_method": false}, "notes_on_the_results": {"notes": ["Every transition is moved up by 1.73 eV, which makes the least direct gap 2.86 eV, as in HSE06. The band gap in HSE06 is 2.61 eV, and without a phonon or the flip of a spin nothing is absorbed between the two.", "The transition across r²SCAN+U's least direct gap, at N, is weak: its Kane energy 2|p|²/m is 0.06 eV, as a mean over polarisations. The first transition at that point whose mean Kane energy is 1 eV or more lies 2.88 eV higher. But absorption is strong just above that gap, so the transition across the least direct gap doesn't describe the edge.", "Up to 10 eV, the mean ε₂, smoothed by 0.1 eV, has 5 peaks, of which the lowest in energy and the most prominent are 1.3 at 3.0 eV, 1.9 at 4.0 eV, 3.3 at 5.7 eV and 2.8 at 8.7 eV.", "Sunlight (AM1.5G) offers 4.9 mA/cm² above the band gap of 2.61 eV, of which a film 500 nm thick on a mirror, with no reflection at its front, absorbs 2.6 by direct transitions. With only the radiative loss of a perfect absorber with that gap, a film's efficiency would be 5.6%. That is as uncertain as the absorption near the edge.", "The shift exceeds the gap that it corrects, so the strength of the absorption near the edge is uncertain. Where that absorption is strong, the index is uncertain too, even at long wavelengths. In a magnet one shift for all transitions is crude, and those within an ion's own shell, which colour many such crystals, are missing. If p, d or f levels of Te form a band edge, spin–orbit coupling mixes them, which can brighten a weak or forbidden transition, though not one that parity forbids.", "The remaining notes are on the crystal's structure and ground state.", "The magnetic order is undecided, since the lowest states are too close to rank with confidence.", "The crystal has moments on Cu, which has no U, and in our tests on such compounds the gap in r²SCAN+U was typically a third of HSE06's."]}, "run_times": {"this_property": ["HSE06 single point with band energies (40 atoms, 3×3×3 k-mesh, bands at 4 k-points, spin-polarised): 3.9 min on 32 vCPUs (Intel Xeon).", "r²SCAN+U single point with independent-particle optics (40 atoms, 128 k-points, 351 bands, k·p interpolation between the k-points, spin-polarised): 2.7 min on 16 vCPUs (AMD EPYC).", "r²SCAN+U single point with independent-particle optics (40 atoms, 128 k-points, 1 k-point for the optics, 79 empty bands, spin-polarised): 2.4 min on 16 vCPUs (AMD EPYC).", "Together these used 3.4 vCPU-hours."]}}